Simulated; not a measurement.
{"guest": "Pt", "face": "ZrSi₂(021)", "about": "Pt in place of Zr, from the face inwards. That bears on whether it gathers at the face of a growing film of ZrSi2, or is buried in it. The face was cut from the crystal with a = 3.70, b = 14.79, c = 3.67 Å, with Si outermost.", "method": "Plane-wave PAW DFT in VASP 6.6.1, with its usual datasets at 450 eV. rev-vdW-DF2 made the structures, from the proposals of the learned potential PET-MAD. RPBE, BEEF-vdW and r²SCAN+rVV10 are single points on those, with all lengths scaled to each one's own lattice. The face is an ideal one, in a small cell with no other defect, and energies are electronic unless they say otherwise. The slab is Zr16Si32, 12.2 Å thick with its lowest 16 atoms held, in a cell of 0.61 nm² by 25.7 Å. Its k-mesh is 3×3 for structures and 4×5 shifted for energies, which are extrapolated from a Gaussian smearing of 0.2 eV, and have a dipole correction. The slab's runs have no spin, and each state was tested for a magnet from one start in rev-vdW-DF2. Against rev-vdW-DF2's, lengths are +0.7% in RPBE, +0.0% in BEEF-vdW, -0.2% in r²SCAN+rVV10. The guest is counted from solid Pt, and the atom that it replaces from solid Zr, which needn't be in equilibrium with this compound.", "search": "One Zr atom was replaced in each of 3 of its planes. At each site, PET-MAD relaxed 32 starts up to 1.5 Å off the site, and DFT the lowest one or two that stayed within 2.4 Å of it and left the other atoms on theirs. Any structure in which whole planes of the film had slid was set aside, even if lower, since these values are for the unfaulted film. The guest may be lower between the atoms, on top of the face, or where a neighbour has filled the site, none of which is sought here, and nor is any barrier.", "known_errors": ["Our check against measurements, mostly quoted ones, had only lone atoms in pure metals, with no halogen and only two on a lattice site. It added the interstitials' zero-point energies. For the deepest H's energy against the enthalpy of solution in the bulk, in 14 cases (H), rev-vdW-DF2 was off by a mean 0.11 eV (24% of their mean size), and by 21% in the changes between them, which met our mark. The first figure is 42% in RPBE, 52% in BEEF-vdW and 23% in r²SCAN+rVV10. For the face's state against the deepest, beside the enthalpy of segregation, in 15 cases (C, S, Si and H), rev-vdW-DF2 was off by a mean 0.29 eV (23% of their mean size), and by 56% in the changes between them, which missed our mark. The first figure is 25% in RPBE, 25% in BEEF-vdW and 30% in r²SCAN+rVV10. Those on a lattice site were off by 0.70 eV (50%) and 0.75 eV (79%), against measurements that we had marked beforehand as weak.", "In random samples, the differences between a case's states and tops moved by a mean 0.01 eV (1% of their mean size) and at most 0.10 eV, in 174 cases, with two more k-points each way in rev-vdW-DF2. Lone atoms' formation energies then moved by a mean 0.01 eV (1% of their mean size) and at most 0.14 eV, in 171 cases. The Bader charges' grid wasn't tested.", "Our DFT code, a second code with its own datasets, differed on the energies between states and tops by a mean 0.02 eV (1% of their mean size) and at most 0.14 eV, in 122 cases, and in r²SCAN+rVV10 by a mean 0.02 eV (1% of their mean size) and at most 0.15 eV, in 122 cases. It didn't repeat the formation energies.", "On lattice sites, a larger slab moved those differences in rev-vdW-DF2 by a mean 0.11 eV (13% of their mean size) and at most 0.53 eV, in 18 cases, and the formation energies by a mean 0.09 eV (5% of their mean size) and at most 0.59 eV, in 20 cases.", "Between the atoms, a larger slab moved those differences in rev-vdW-DF2 by a mean 0.08 eV (4% of their mean size) and at most 0.37 eV, in 9 cases, and the formation energies by a mean 0.05 eV (4% of their mean size) and at most 0.20 eV, in 9 cases.", "With three times the starts, on the same potential, 1 of 119 states and 1 of 15 tops were new or over 0.05 eV lower."], "sites": [{"site_under_the_outermost_atoms_Å": 1.1, "the_guest_lies": "in the site", "formation_energy_eV": {"rev-vdW-DF2": 1.4, "RPBE": 1.26, "BEEF-vdW": 1.36, "r²SCAN+rVV10": 1.49, "range": "0.23 eV, 17% of their mean size", "signs": "agree"}, "energy_over_that_at_4.6_Å_eV": {"rev-vdW-DF2": -1.35, "RPBE": -1.3, "BEEF-vdW": -1.41, "r²SCAN+rVV10": -1.4, "range": "0.11 eV, 8% of their mean size", "signs": "agree"}, "in_rev-vdW-DF2": {"move_off_the_site_Å": 0.57, "height_over_the_clean_face's_outermost_atoms_Å": -1.54, "nearest_neighbours_Å": {"Si": [2.43, 2.55, 2.56, 2.58, 2.67, 2.7, 2.73, 2.76]}, "bader_charge_e": -1.18, "largest_move_of_a_film_atom_Å": 0.62, "it_and_its_neighbours_Å": "Pt 0.00 0.00 -1.54; Si -0.78 -0.15 -3.83; Si -2.00 1.52 -1.97; Si -1.21 -2.20 -2.00; Si -2.31 -0.51 -0.50; Si 2.22 -1.29 -2.28; Si 1.45 2.15 -2.27; Si 2.02 -0.91 0.05; Si 1.42 1.75 0.05"}}, {"site_under_the_outermost_atoms_Å": 4.3, "the_guest_lies": "in the site", "formation_energy_eV": {"rev-vdW-DF2": 2.95, "RPBE": 2.77, "BEEF-vdW": 2.96, "r²SCAN+rVV10": 3.14, "range": "0.37 eV, 13% of their mean size", "signs": "agree"}, "energy_over_that_at_4.6_Å_eV": {"rev-vdW-DF2": 0.2, "RPBE": 0.21, "BEEF-vdW": 0.19, "r²SCAN+rVV10": 0.25, "range": "0.06 eV, 28% of their mean size", "signs": "agree"}, "in_rev-vdW-DF2": {"move_off_the_site_Å": 0.79, "height_over_the_clean_face's_outermost_atoms_Å": -4.9, "nearest_neighbours_Å": {"Si": [2.39, 2.39, 2.48, 2.63, 2.68, 2.79, 2.84]}, "bader_charge_e": -1.28, "largest_move_of_a_film_atom_Å": 0.25, "it_and_its_neighbours_Å": "Pt 0.00 0.00 -4.90; Si -1.27 -1.97 -5.37; Si -0.83 0.20 -7.13; Si 2.22 -0.93 -5.51; Si -2.29 -0.11 -3.62; Si -1.90 1.84 -5.27; Si 0.70 -1.14 -2.45; Si 1.31 2.45 -5.50"}}, {"site_under_the_outermost_atoms_Å": 4.6, "the_guest_lies": "beside or over the vacancy, rather than in it", "formation_energy_eV": {"rev-vdW-DF2": 2.75, "RPBE": 2.56, "BEEF-vdW": 2.78, "r²SCAN+rVV10": 2.89, "range": "0.33 eV, 12% of their mean size", "signs": "agree"}, "in_rev-vdW-DF2": {"move_off_the_site_Å": 0.99, "height_over_the_clean_face's_outermost_atoms_Å": -3.79, "nearest_neighbours_Å": {"Si": [2.41, 2.43, 2.5, 2.54, 2.61, 2.62]}, "bader_charge_e": -1.29, "largest_move_of_a_film_atom_Å": 0.47, "it_and_its_neighbours_Å": "Pt 0.00 0.00 -3.79; Si 0.65 0.03 -1.47; Si 1.11 2.15 -3.56; Si 1.86 -1.66 -3.61; Si -2.20 1.17 -3.31; Si -1.33 -2.19 -3.31; Si 2.14 0.36 -5.25"}}], "run_times": ["rev-vdW-DF2 single points on a crystal at several volumes in VASP, 3 runs (1 to 6 atoms): 289 to 877 s each on 16 vCPUs (AMD EPYC, Intel Xeon).", "RPBE single points on a crystal at several volumes in VASP, 3 runs (1 to 6 atoms): 21 to 248 s each on 16 vCPUs (AMD EPYC, Intel Xeon).", "BEEF-vdW single points on a crystal at several volumes in VASP, 3 runs (1 to 6 atoms): 356 to 932 s each on 16 vCPUs (AMD EPYC, Intel Xeon).", "r²SCAN+rVV10 single points on a crystal at several volumes in VASP, 3 runs (1 to 6 atoms): 132 to 2,069 s each on 16 vCPUs (AMD EPYC).", "a search with the learned potential PET-MAD, 4 runs (48 atoms): 36 to 59 s each on 16 vCPUs (AMD EPYC, Intel Xeon).", "rev-vdW-DF2 relaxation of a slab in VASP, with the learned potential PET-MAD choosing the steps, 7 runs (48 atoms): 338 to 974 s each on 16 vCPUs (AMD EPYC, Intel Xeon).", "rev-vdW-DF2 single point on a slab in VASP, with Bader's charges by critic2, 6 runs (48 atoms): 349 to 596 s each on 16 vCPUs (Intel Xeon).", "RPBE, BEEF-vdW and r²SCAN+rVV10 single points on a slab in VASP, 4 runs (48 atoms): 1,363 to 2,435 s each on 16 vCPUs (AMD EPYC).", "rev-vdW-DF2 test for spin in VASP, 4 runs (48 atoms): 847 to 1,620 s each on 16 vCPUs (AMD EPYC)."]}